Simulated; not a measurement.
{"formula": "C28H22Cd3O20P4", "space_group": "P-1", "property": "band gap", "method": {"name": "HSE06, without phonons or spin–orbit coupling, but for the values that name the coupling", "program": "dft", "known_error": "In our tests on crystals other than halides to which it gave 4 to 6 eV, HSE06 missed 14 measured band gaps by 0.4 eV on average, nearly always too narrow, and 28 edges of absorption by as much, either way."}, "notes": ["Coordinates of k are in the reciprocal axes of the conventional cell."], "structure": {"cell": {"a": 5.613, "b": 7.848, "c": 18.544, "alpha": 92.81, "beta": 96.71, "gamma": 99.06}, "sites": [["Cd", "1a", 0, 0, 0], ["Cd", "2i", 0.4092, 0.6991, 0.0183], ["H", "2i", 0.0072, 0.3433, 0.0931], ["H", "2i", 0.0944, 0.913, 0.7545], ["H", "2i", 0.1175, 0.7873, 0.6308], ["H", "2i", 0.1807, 0.0987, 0.5082], ["H", "2i", 0.2018, 0.3641, 0.2938], ["H", "2i", 0.2232, 0.2367, 0.1698], ["H", "2i", 0.3206, 0.8002, 0.1964], ["H", "2i", 0.3454, 0.9115, 0.3254], ["H", "2i", 0.3233, 0.5643, 0.4923], ["H", "2i", 0.3925, 0.3264, 0.6689], ["H", "2i", 0.4208, 0.4363, 0.798], ["C", "2i", 0.0084, 0.1188, 0.5904], ["C", "2i", 0.0215, 0.2016, 0.6645], ["C", "2i", 0.0526, 0.3252, 0.8084], ["C", "2i", 0.1656, 0.7708, 0.2262], ["C", "2i", 0.1805, 0.8329, 0.298], ["C", "2i", 0.2367, 0.3015, 0.6984], ["C", "2i", 0.2525, 0.3627, 0.7706], ["C", "2i", 0.2487, 0.852, 0.7442], ["C", "2i", 0.2623, 0.7836, 0.6745], ["C", "2i", 0.3537, 0.3016, 0.2826], ["C", "2i", 0.3674, 0.2325, 0.2133], ["C", "2i", 0.4317, 0.8419, 0.8011], ["C", "2i", 0.461, 0.705, 0.6612], ["C", "2i", 0.4793, 0.6211, 0.589], ["P", "2i", 0.0673, 0.3928, 0.9023], ["P", "2i", 0.4133, 0.928, 0.8917], ["O", "2i", 0.0547, 0.754, 0.0577], ["O", "2i", 0.1003, 0.4635, 0.0925], ["O", "2i", 0.1654, -0.007, 0.4347], ["O", "2i", 0.1718, 0.8407, 0.9171], ["O", "2i", 0.1966, 0.1692, 0.5566], ["O", "2i", 0.3012, 0.6327, 0.5381], ["O", "2i", 0.3262, 0.4723, 0.9341], ["O", "2i", 0.35, 0.4558, 0.4201], ["O", "2i", 0.3768, 0.1238, 0.0568], ["O", "2i", 0.4195, 0.1212, 0.8895]], "relaxed_in": "r²SCAN+rVV10", "starting_structure": "a measured one from the Crystallography Open Database"}, "values": {"band_gap_eV": 4.49, "gap_type": "direct", "valence_top_at": "zone-boundary point k = (0.5, 0, −0.5)", "conduction_bottom_at": "zone-boundary point k = (0.5, 0, −0.5)", "least_direct_gap_eV": 4.49, "band_gap_with_spin_orbit_eV": 4.49}, "ground_state": {"method": "r²SCAN+rVV10", "program": "dft", "energy_above_hull_meV_per_atom": 165, "band_gap_eV": 3.73, "magnetic_order": "none"}, "notes_on_the_results": {"notes": ["The valence bands are as high at the zone-boundary point k = (0.5, 0, 0), to within 0.01 eV.", "Spin–orbit coupling doesn't change the gap in r²SCAN on this structure, and so is taken not to change HSE06's."]}, "run_times": {"this_property": ["HSE06 single point with band energies (77 atoms, 12 k-points, bands at 6 k-points): 43 s on 32 vCPUs (AMD EPYC).", "r²SCAN single point, 2 runs (77 atoms): 12 s (12 k-points) and 28 s (56 k-points) on 16 vCPUs (AMD EPYC).", "r²SCAN single point with band energies, 2 runs (77 atoms, 12 k-points): 23 s (bands at 31 k-points) and 28 s (bands at 68 k-points) on 16 vCPUs (AMD EPYC).", "r²SCAN+SOC single point with band energies (77 atoms, 12 k-points, with a search for the band edges over many further k-points): 41 s on 16 vCPUs (AMD EPYC).", "Together these used 58 vCPU-minutes.", "Of these, the runs added for a study of the band edges with spin–orbit coupling (methods run: r²SCAN, r²SCAN+SOC) used 35 vCPU-minutes.", "A calculation may also rest on runs that weren't added for it."]}}